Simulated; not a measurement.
{"formula": "La2Fe2I", "space_group": "P6_3/mmc", "property": "surface energy and work function", "of": {"face": "(1 0 -1 4)", "termination": "2 La, with Fe2I at 0.26 Å beneath it as cut"}, "method": {"name": "r²SCAN+rVV10 on a slab", "program": "dft", "known_error": "In our r²SCAN tests on four faces of Fe and Ni, work functions were 0.25 to 1.0 eV too low, and Fe's mean surface energy matched measurement; other magnets' are untested."}, "notes": ["The slab was started in the crystal's magnetic order, and no other was tried at the face.", "The surface stress is rough: in our test on one face of a metal, it went from 0.8 to 1.9 N/m with the mesh and the thickness.", "The moments are sizes, for each element's outermost atoms, however deep those lie. Each is within a sphere whose radius is about 0.4 of its atom's shortest bond, so a change in that bond at the face changes the value by that alone.", "The cut breaks 12.6 La–I (3.50 to 3.51 Å), 8.4 La–Fe (3.00 to 3.08 Å) and 4.2 Fe–Fe (2.39 Å) bonds per nm², for the two new faces together.", "The slab is bare and stoichiometric. A learned potential (PET-OMat) chose its cut and starting positions, from which r²SCAN+rVV10 relaxed it. A reconstruction may have been missed, and no other thickness was tried.", "The values leave out spin–orbit coupling.", "The remaining notes are on the crystal's structure and ground state.", "A non-collinear magnetic order, of which none was calculated, may be lower.", "r²SCAN+rVV10 can give a metal moments that are too large, or that the real one lacks, and can choose the wrong order.", "r²SCAN puts the magnetic metals Cr, Fe and Co too low in energy beside many of their compounds, so this crystal's energy above the hull may be too high."], "caution": "The crystal's structure or ground state is in some doubt; see the notes after the results.", "values": {"surface_energy_J_per_m2": 1.15, "work_function_eV": 2.96, "tensile_surface_stress_averaged_over_directions_N_per_m": 0.3, "outer_atoms_move_out_from_slab_middle_A": {"La": {"least": -0.29, "greatest": -0.18}}, "moment_within_spheres_of_topmost_atoms_μB": {"Fe": 2.7}, "their_moment_within_spheres_in_the_crystal_μB": {"Fe": 2.33}}, "structure": {"cell": {"a": 4.14, "c": 17.938}, "sites": [["La", "4e", 0, 0, 0.107], ["Fe", "4f", "1/3", "2/3", 0.5027], ["I", "2c", "1/3", "2/3", 0.25]], "relaxed_in": "r²SCAN+rVV10", "starting_structure": "a measured one from the Crystallography Open Database", "slab": {"atoms": 40, "thickness_A": 11.1, "surface_cell": {"a": 4.17, "b": 22.9, "gamma": 90.0}}}, "ground_state": {"method": "r²SCAN+rVV10", "program": "dft", "energy_above_hull_meV_per_atom": 71, "magnetic_order": "antiferromagnetic"}, "notes_on_the_results": {"notes": ["Another cut of this face gives 0.98 J/m².", "The remaining notes are on the crystal's structure and ground state.", "In its magnetic order, a distortion strains the crystal by up to 0.8% and shifts atoms by up to 0.01 Å, which is averaged out in the structure that is given."]}, "run_times": {"this_property": ["The learned potential PET-OMat, first guess at the structure, which DFT may not use (20 atoms): 8 s on 4 vCPUs (Intel Xeon).", "The learned potential PET-OMat, screening and relaxations of candidate slabs, 3 runs (at most 96 atoms): from 1.9 min to 3.0 min (both of those: 1 face) on 16 vCPUs, summing to 7.0 min.", "r²SCAN+rVV10 relaxation in a fixed cell, 3 runs (40 atoms, spin-polarised, cell with vacuum): from 7.4 min (30 k-points, 5 steps) to 9.2 min (18 k-points, 8 steps) on 16 vCPUs (AMD EPYC), summing to 25 min.", "r²SCAN+rVV10 relaxation in a fixed cell, 2 runs (80 atoms, 10 k-points, spin-polarised, cell with vacuum, 8 steps): 4.9 to 5.8 min each on 32 vCPUs (AMD EPYC).", "r²SCAN+rVV10 single point, 8 runs (spin-polarised): from 96 s (20 atoms, 468 k-points) to 13 min (80 atoms, 21 k-points, cell with vacuum) on 16 vCPUs (AMD EPYC), summing to 52 min.", "Together these used 28 vCPU-hours.", "These runs were for 5 cuts of its faces together."]}}